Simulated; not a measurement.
{"formula": "RaSn(BO3)2", "space_group": "R-3", "property": "spin–orbit splittings at the band edges", "method": {"name": "r²SCAN with spin–orbit coupling", "program": "dft", "known_error": "In our tests on 11 semiconductors with no atom heavier than tellurium, r²SCAN's split-off energies were typically 5% under the measured ones (in Carrier and Wei, arXiv:cond-mat/0403409), while its gaps are usually too narrow, and its spin splittings have had only one test against measurement (Sakano et al., arXiv:1205.3005)."}, "notes": ["The bands, and so the gap, were made self-consistent with spin–orbit coupling, with no atom moved.", "The crystal has an inversion, which with time reversal keeps every level twofold, so no band's spins are split.", "Coordinates of k are in the reciprocal axes of the conventional cell.", "The remaining notes are on the crystal's structure and ground state.", "Nearly all the compounds of Ra from which the hull is built are copies of like elements' compounds, so a missing competing phase is likelier than usual.", "The gap in r²SCAN is typically 20 to 30% too narrow, by our tests."], "structure": {"cell": {"a": 5.085, "c": 17.922}, "sites": [["Ra", "3a", 0, 0, 0], ["Sn", "3b", 0, 0, 0.5], ["B", "6c", 0, 0, 0.2302], ["O", "18f", 0.0325, 0.4446, 0.9011]], "relaxed_in": "r²SCAN", "starting_structure": "a guess, made by putting other elements into another crystal's structure, with its cell estimated from like compounds, by learned potentials and a fit to DFT's volumes"}, "values": {"r²SCAN_gap_without_the_coupling_eV": 4.37, "r²SCAN_gap_with_the_coupling_eV": 4.36, "valence_top_at": "near k = (0.02, 0.24, 0.56)", "conduction_bottom_at": "Γ", "valence_spin_splitting_meV": 0, "valence_spin_splitting_coefficient_α_eV_Å": 0, "conduction_spin_splitting_meV": 0, "conduction_spin_splitting_coefficient_α_eV_Å": 0}, "ground_state": {"method": "r²SCAN", "program": "dft", "energy_above_hull_meV_per_atom": 0, "magnetic_order": "none"}, "notes_on_the_results": {"notes": ["Without the coupling, neither edge is a threefold level that lies clear of the other bands, so no split-off energy is given."]}, "run_times": {"this_property": ["r²SCAN+SOC single point with band energies (10 atoms, 81 k-points, with a search for the band edges over many further k-points): 92 s on 16 vCPUs (Intel Xeon)."]}}